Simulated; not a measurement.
{"formula": "Ba4Pt3Au", "space_group": "Pmm2", "property": "relaxed structure and formation energy", "method": {"name": "r²SCAN", "program": "our DFT code", "known_error": "On alloys and other crystals with few anions or none in our tests, it missed measured formation enthalpies by 0.05 eV per atom and volumes by 1.5% on average. Its competing phases and elements may have used any of our builds. Put on one zero, their energies agreed within 0.13 meV per atom in nine of ten, but about one magnetic run in fifty ended in another state."}, "notes": ["A learned potential took the relaxation's first steps, and DFT finished it. No distortion of lower symmetry was looked for, except any that an order of spins or orbitals brings, so the crystal may be unstable against one.", "The values with spin–orbit coupling rest on a further run, with no atom moved. All the others leave it out. In our tests on six compounds, our DFT code and VASP differed by 0.01 eV per atom on average in the coupling's effect on the formation energy.", "The hull is built from a list of measured and predicted phases of these elements, in the same method. Most of those were relaxed by a learned potential and then loosely by DFT, which in a few left the potential's cell as it was.", "In our tests the cohesive energies of 22 transition metals missed by 0.4 eV per atom on average, and a compound carries its elements' errors in proportion.", "The states at the Fermi level are averaged over about 0.1 eV.", "A label such as Ba1 counts that element's sites, in the structure's order.", "The formation energy is relative to bcc Ba, fcc Pt and fcc Au.", "Our list of phases has no other structure of this formula, so none was compared."], "structure": {"cell": {"a": 4.381, "b": 4.745, "c": 11.753}, "sites": [["Ba", "1a", 0, 0, 0], ["Ba", "1b", 0, 0.5, 0.2876], ["Ba", "1c", 0.5, 0, 0.5054], ["Ba", "1d", 0.5, 0.5, 0.7679], ["Pt", "1a", 0, 0, 0.7206], ["Pt", "1b", 0, 0.5, 0.5609], ["Pt", "1c", 0.5, 0, 0.2138], ["Au", "1d", 0.5, 0.5, 0.0684]], "relaxed_in": "r²SCAN", "before_relaxation": {"source": "a calculated one from the Alexandria database", "space_group": "Pmm2", "cell": {"a": 4.434, "b": 4.798, "c": 11.849}, "sites": [["Ba", "1a", 0, 0, 0], ["Ba", "1b", 0, 0.5, 0.288], ["Ba", "1c", 0.5, 0, 0.505], ["Ba", "1d", 0.5, 0.5, 0.7697], ["Pt", "1a", 0, 0, 0.7181], ["Pt", "1b", 0, 0.5, 0.564], ["Pt", "1c", 0.5, 0, 0.2137], ["Au", "1d", 0.5, 0.5, 0.0692]]}}, "values": {"formation_energy_eV_per_atom": -0.845, "energy_above_hull_meV_per_atom": 22, "cohesive_energy_eV_per_atom": 4.42, "band_gap_eV": 0.0, "states_at_fermi_level_per_eV_per_atom": 0.31, "unenhanced_sommerfeld_coefficient_mJ_per_K2_per_mol_of_atoms": 0.73, "density_g_per_cm3": 9.05, "volume_Å3_per_atom": 30.54, "magnetic_order": "none", "formation_energy_with_spin_orbit_eV_per_atom": -0.79, "band_gap_with_spin_orbit_eV": 0.0, "states_at_fermi_level_with_spin_orbit_per_eV_per_atom": 0.33, "dimensions_of_bonding": 3, "is_polar": true, "nearest_neighbours_Å": {"Pt–Au": 2.92, "Pt–Pt": 3.02, "Ba–Pt": 3.21}, "neighbours": {"Ba1": "3 Pt (1 at 3.28 and 2 at 3.33 Å), 4 Au at 3.33 Å and 6 Ba (2 at 4.13 and 4 at 4.23 Å)", "Ba2": "5 Pt (1 at 3.21 and 4 at 3.34 Å), 2 Au at 3.38 Å and 6 Ba (4 at 4.12 and 2 at 4.13 Å)", "Ba3": "7 Pt (4 at 3.29, 2 at 3.35 and 1 at 3.43 Å) and 6 Ba (2 at 3.89 and 4 at 4.12 Å)", "Ba4": "6 Pt (2 at 3.27 and 4 at 3.28 Å), 1 Au at 3.53 Å and 6 Ba (2 at 3.89 and 4 at 4.23 Å)", "Pt1 and Pt2": "2 Pt at 3.02 Å and 7 Ba at 3.21 to 3.35 Å", "Pt3": "2 Au at 2.92 Å (108° apart) and 7 Ba (2 at 3.33, 4 at 3.34 and 1 at 3.43 Å)", "Au": "2 Pt at 2.92 Å (108° apart) and 7 Ba (4 at 3.33, 2 at 3.38 and 1 at 3.53 Å)"}, "lowest_mixture_of_other_formulas": [{"formula": "BaPt", "space_group": "P6_3/mmc", "share_of_atoms": 0.75, "formation_energy_eV_per_atom": -0.893, "structure_is_from": "the Materials Project"}, {"formula": "BaAu", "space_group": "Pnma", "share_of_atoms": 0.25, "formation_energy_eV_per_atom": -0.789, "structure_is_from": "the Materials Project"}], "energy_above_that_mixture_meV_per_atom": 22}, "notes_on_the_results": {"notes": ["No lower state came from starting with parallel spins."]}, "run_times": {"relaxation_and_ground_state": ["The learned potential PET-MAD, first guess at the structure, which DFT may not use (8 atoms): 12 s on 4 vCPUs (AMD EPYC).", "Our DFT code, r²SCAN single point, 5 runs (8 atoms): from 14 s (128 k-points, light settings) to 38 s (336 k-points) on 4 vCPUs (AMD EPYC), summing to 2.1 min.", "Our DFT code, r²SCAN relaxation (8 atoms, 168 k-points, 5 steps): 11 s on 16 vCPUs (AMD EPYC).", "Our DFT code, r²SCAN single point with band energies (8 atoms, 196 k-points, bands at 158 k-points): 15 s on 16 vCPUs (AMD EPYC).", "Our DFT code, r²SCAN single point with density of states (8 atoms, 108 k-points, 864-point k-mesh for the density of states): 19 s on 16 vCPUs (AMD EPYC).", "Our DFT code, r²SCAN+SOC single point with density of states (8 atoms, 108 k-points, 864-point k-mesh for the density of states): 54 s on 16 vCPUs (AMD EPYC).", "Together these used 36 vCPU-minutes."]}}